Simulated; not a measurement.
{"formula": "MgMnAs2O7", "space_group": "P2_1/c", "property": "effective masses", "method": {"name": "r²SCAN+U without spin–orbit coupling or phonons, as the bare bands' conductivity masses, averaged over each edge's carriers at 300 K", "program": "The DFT code and BoltzTraP2 26.3.1"}, "notes": ["A carrier's mass is the harmonic mean over directions.", "The distance to the next band is the least at one k-point, among the states within 0.1 eV of the edge.", "The moments are held in their order, which a real crystal may have lost at 300 K. Another order, even of nearly the same energy, can halve or double a heavy mass.", "Values are capped at 50 mₑ. A heavier mass is only rough, and the interpolation's noise can make it far too light.", "These masses can depend strongly on the U, and with the same U two codes differed by a quarter in one of our tests. Real carriers in such a crystal may hop as small polarons, which are left out.", "Coordinates of k are in the reciprocal axes of the conventional cell.", "The remaining notes are on the crystal's structure and ground state.", "In our tests on oxides of divalent Mn or Ni, the gap in r²SCAN with a U was mostly too narrow, by up to 1.8 eV.", "r²SCAN+U can choose the wrong magnetic order, or give one to a crystal that really has none."], "caution": "Some of these results are doubtful; see the notes after them.", "structure": {"cell": {"a": 7.269, "b": 8.67, "c": 9.561, "beta": 116.77}, "sites": [["Mg", "4e", 0.2413, 0.0632, 0.122], ["Mn", "4e", 0.2587, 0.0556, 0.6253], ["As", "4e", 0.0225, 0.7387, 0.7151], ["As", "4e", 0.4793, 0.7449, 0.0393], ["O", "4e", 0.0048, 0.5814, 0.6087], ["O", "4e", 0.0354, 0.5985, 0.126], ["O", "4e", 0.1462, 0.2472, 0.71], ["O", "4e", 0.2486, 0.6964, 0.8807], ["O", "4e", 0.3561, 0.2461, 0.0393], ["O", "4e", 0.4571, 0.5921, 0.6226], ["O", "4e", 0.4933, 0.0876, 0.3507]], "relaxed_in": "r²SCAN+U (U = 1.7 eV on Mn)", "starting_structure": "a calculated one from the Alexandria database"}, "values": {"electron_mass_mₑ": 0.42, "electron_masses_by_direction_mₑ": {"at 2° from the normal to the ab plane": 0.39, "at 2° from a": 0.44, "along b": 0.45}, "electron_density_of_states_mass_mₑ": 0.42, "effective_density_of_conduction_states_at_300_K_per_cm3": 6.7e+18, "conduction_bottom_at": "Γ", "distance_to_the_next_conduction_band_of_its_spin_eV": 1.45, "hole_mass_mₑ": 26, "hole_masses_by_direction_mₑ": {"along b": 11, "along a": "over 50", "normal to the ab plane": "over 50"}, "hole_density_of_states_mass_mₑ": 13, "effective_density_of_valence_states_at_300_K_per_cm3": 1.2e+21, "valence_top_at": "zone-boundary point k = (0.5, 0, 0)", "distance_to_the_next_valence_band_of_its_spin_eV": 0.06}, "ground_state": {"method": "r²SCAN+U", "program": "dft", "energy_above_hull_meV_per_atom": 0, "magnetic_order": "antiferromagnetic"}, "notes_on_the_results": {"notes": ["Holes, whose edge lies at the zone-boundary point k = (0.5, 0, 0): 10.6 mₑ along b, 55 along a and 310 normal to the ab plane, with a harmonic mean of 26.0. Their density-of-states mass, with all bands and valleys, is 13.4 mₑ. At the edge's own wavevector, the next band of its spin lies 0.10 eV lower. Among the states within 0.1 eV of the edge, that vertical distance falls to about 0.06 eV."], "on_the_method": {"known_error": "We have no test on magnets or on bands as narrow as its holes', whose masses depend strongly on the functional and the U, and whose real carriers often hop as small polarons."}}, "run_times": {"this_property": ["r²SCAN+U single point with band energies, 5 runs (44 atoms, 72 k-points, spin-polarised): from 68 s (bands at 61 k-points) to 4.6 min (bands at 320 k-points) on 16 vCPUs, summing to 15 min.", "BoltzTraP2, band interpolation and Boltzmann transport (44 atoms, 6 bands, 381 irreducible k-points): 5 s on 4 vCPUs (AMD EPYC).", "Together these used 4.0 vCPU-hours."]}}